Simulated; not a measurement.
{"formula": "ScCo4Al3", "space_group": "P4/mmm", "property": "magnetic ordering temperature, exchange couplings and magnons", "method": {"name": "r²SCAN linear response, with a classical Monte Carlo", "program": "The DFT code and UppASD 6.0.2"}, "notes": ["The spins are turned slightly, with all the electrons free to relax, and the energy is mapped on E = −Σ J e·e over pairs of unit vectors, so a positive J favours parallel spins.", "The Curie–Weiss temperature is much rougher than an ordering temperature, and can have the wrong sign where couplings compete.", "A coupling's neighbours are the number of such pairs that an atom of its first site has, on average.", "The remaining notes are on the crystal's structure and ground state.", "r²SCAN puts the magnetic metals Cr, Fe and Co too low in energy beside many of their compounds, so one that has been made can seem unstable, most of all where that element is among its competing phases.", "r²SCAN can give a metal moments that are too large, or that the real one lacks, and can choose the wrong order."], "caution": "Some of these results are doubtful; see the notes after them.", "structure": {"cell": {"a": 4.126, "c": 5.802}, "sites": [["Sc", "1a", 0, 0, 0], ["Co", "4i", 0, 0.5, 0.2636], ["Al", "1b", 0, 0, 0.5], ["Al", "1c", 0.5, 0.5, 0], ["Al", "1d", 0.5, 0.5, 0.5]], "relaxed_in": "r²SCAN", "starting_structure": "a calculated one from the Alexandria database"}, "values": {"neel_temperature_K": 194, "mean_field_temperature_K": 274, "curie_weiss_temperature_K": -405, "model_keeps_the_order": true, "magnon_bandwidth_meV": 546, "fastest_magnon_speed_km_per_s": 250, "mean_spins_with_what_they_induce_μB": {"Co": 0.44}, "chief_couplings": [{"pair": "Co–Co", "distance_Å": 2.74, "neighbours": 1, "spins": "opposed", "J_meV": -20.9}, {"pair": "Co–Co", "distance_Å": 2.92, "neighbours": 2, "spins": "opposed", "J_meV": -3.3}, {"pair": "Co–Co", "distance_Å": 2.92, "neighbours": 2, "spins": "parallel", "J_meV": 3.3}, {"pair": "Co–Co", "distance_Å": 3.06, "neighbours": 1, "spins": "parallel", "J_meV": 5.5}, {"pair": "Co–Co", "distance_Å": 4.0, "neighbours": 2, "spins": "opposed", "J_meV": -7.5}, {"pair": "Co–Co", "distance_Å": 4.0, "neighbours": 2, "spins": "parallel", "J_meV": -4.2}, {"pair": "Co–Co", "distance_Å": 4.13, "neighbours": 2, "spins": "opposed", "J_meV": -7.6}, {"pair": "Co–Co", "distance_Å": 4.13, "neighbours": 2, "spins": "opposed", "J_meV": -4.8}, {"pair": "Co–Co", "distance_Å": 4.23, "neighbours": 2, "spins": "parallel", "J_meV": -5.9}, {"pair": "Co–Co", "distance_Å": 4.23, "neighbours": 2, "spins": "opposed", "J_meV": -2.8}, {"pair": "Co–Co", "distance_Å": 5.14, "neighbours": 2, "spins": "opposed", "J_meV": -3.4}, {"pair": "Co–Co", "distance_Å": 5.14, "neighbours": 2, "spins": "opposed", "J_meV": -1.5}, {"pair": "Co–Co", "distance_Å": 5.83, "neighbours": 2, "spins": "parallel", "J_meV": 7.7}, {"pair": "Co–Co", "distance_Å": 5.83, "neighbours": 2, "spins": "parallel", "J_meV": -1.2}]}, "ground_state": {"method": "r²SCAN", "program": "dft", "energy_above_hull_meV_per_atom": 16, "magnetic_order": "antiferromagnetic"}, "notes_on_the_results": {"notes": ["The state that began with all its spins parallel has moments of quite other sizes, and lies 25 meV per spin above this order in r²SCAN, which is far less than in the model. So its spins don't follow the model, and none of these values can be relied on.", "In this calculation it is a metal.", "All of one atom's couplings add up to: Co +88.7 meV. In such a sum each counts as positive where it favours this order. The model fades them out between 12 and 24 Å, and each sum is of the faded ones, though the chief couplings are given whole. Pairs that the crystal's symmetry relates have different couplings in this order, which no Heisenberg model on a rigid lattice would give. One cause may be that the order strains the cell, so that the pairs' lengths differ from those listed by up to 0.08 Å. The couplings are therefore averaged for all but the magnons, and then add up to: Co +70.7 meV. In the model, parallel spins lie 88 meV per spin above this order, with the structure held.", "In the model this order is stable against every small turn, so no spiral, canting or other order lies lower.", "Moments this small change their size as they turn, which the model leaves out, so the temperatures may be wrong by a factor of two or more. Couplings that oppose this order cancel 41% of those that favour it. The Monte Carlo's figure is sensitive to errors in that share.", "The magnons are from linear spin-wave theory without anisotropy. The long waves' speed in the slowest direction couldn't be settled. The higher magnons would be broadened by the electrons' spin flips. The model holds these small moments at a fixed size, so its magnons may be far off.", "The response is on a k-mesh of 432 points, with a smearing of 0.1 eV.", "A metal's distant couplings converge slowly. In our test on 142 metals of up to 16 atoms, by the force theorem, a k-mesh 1.5 times as fine, with the couplings faded out by 36 Å, changed the mean-field temperature by a median 1%. It changed those stiffnesses and magnon speeds that we would give as values by a median 3%, and one in ten by over 14%, and it reversed the order's stability against small turns in 9 of the metals.", "The remaining notes are on the crystal's structure and ground state.", "In its magnetic order, a distortion strains the crystal by up to 1.3%, which is averaged out in the structure that is given."]}, "run_times": {"this_property": ["r²SCAN single point (16 atoms, 75 k-points, spin-polarised, light settings): 13 s on 4 vCPUs (AMD EPYC).", "r²SCAN single point with exchange couplings (16 atoms, 432 k-points, spin-polarised): 6.0 min on 16 vCPUs (Intel Xeon).", "UppASD, classical Heisenberg Monte Carlo temperature scan with the model's ground state and spin waves (8 spins and 9,504 couplings per cell, supercells of some thousands of spins): 7.8 min on 4 vCPUs (AMD EPYC).", "Together these used 2.1 vCPU-hours."]}}